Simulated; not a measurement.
{"formula": "Ba3CaTc2N6", "space_group": "P-3m1", "property": "Bader charges", "method": {"name": "r²SCAN, with Bader's analysis of the density", "program": "our DFT code", "known_error": "In our tests on over 100 crystals, our DFT code's and VASP's mean charges of an element differed by 0.01 e in the median, and by about 0.3 e at most, in perchlorates, where our DFT code's match a calculation with all the electrons."}, "notes": ["A Bader charge is not an oxidation state: in a salt it's usually smaller, and in an alloy it also counts how the atoms share the space.", "Our own script averages the atoms' charges, and gives any maximum of the density on a bond between two like atoms of a non-metal or metalloid to those atoms.", "The remaining notes are on the crystal's structure and ground state.", "The gap in r²SCAN is typically 20 to 30% too narrow, by our tests."], "values": {"mean_charges_e": {"Ba": 1.48, "Ca": 1.54, "Tc": 1.18, "N": -1.39}, "mean_basin_volumes_Å3": {"Ba": 26.8, "Ca": 12.0, "Tc": 21.7, "N": 18.2}}, "structure": {"cell": {"a": 6.249, "c": 7.242}, "sites": [["Ba", "1a", 0, 0, 0], ["Ba", "2d", "1/3", "2/3", 0.299], ["Ca", "1b", 0, 0, 0.5], ["Tc", "2d", "1/3", "2/3", 0.7639], ["N", "6i", 0.1733, 0.8267, 0.7147]], "relaxed_in": "r²SCAN", "starting_structure": "a calculated one from the Alexandria database"}, "ground_state": {"method": "r²SCAN", "program": "our DFT code", "energy_above_hull_meV_per_atom": 0, "magnetic_order": "none"}, "run_times": {"this_property": ["Our DFT code, r²SCAN single point with Bader charges (12 atoms, 144 k-points): 30 s on 4 vCPUs (Intel Xeon)."]}}